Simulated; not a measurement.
{"formula": "Er5C2Br9", "space_group": "P2_1/c", "property": "band gap", "method": {"name": "HSE06, without phonons or spin–orbit coupling", "program": "our DFT code", "known_error": "In our tests on six semiconductors with 4f electrons in the core, HSE06's gap was narrower than the measured one, mostly an edge of absorption, by 0.35 eV on average and by up to 0.6."}, "notes": ["Real 4f levels can lie within the gap, and absorb light below it.", "Coordinates of k are in the reciprocal axes of the conventional cell.", "The remaining notes are on the crystal's structure and ground state.", "Er is calculated as trivalent, with its 4f electrons held in the core, so their moment and levels are left out. Its PAW file is pslibrary's, regenerated with an added f projector that was set by agreement with VASP."], "structure": {"cell": {"a": 9.664, "b": 16.108, "c": 13.1, "beta": 121.3}, "sites": [["Er", "4e", 0.0018, 0.0565, 0.2628], ["Er", "4e", 0.0107, 0.6623, 0.7217], ["Er", "4e", 0.1647, 0.042, 0.0361], ["Er", "4e", 0.2192, 0.6864, 0.5539], ["Er", "4e", 0.3628, 0.5576, 0.8123], ["C", "4e", 0.072, 0.5294, 0.6697], ["C", "4e", 0.129, 0.589, 0.6182], ["Br", "4e", 0.086, 0.1993, 0.1712], ["Br", "4e", 0.0953, 0.0682, 0.6503], ["Br", "4e", 0.1016, 0.6911, 0.1406], ["Br", "4e", 0.2897, 0.1765, 0.9688], ["Br", "4e", 0.3092, 0.6827, 0.94], ["Br", "4e", 0.3116, 0.5676, 0.4429], ["Br", "4e", 0.317, 0.059, 0.4607], ["Br", "4e", 0.4775, 0.0659, 0.2397], ["Br", "4e", 0.484, 0.1821, 0.7457]], "relaxed_in": "r²SCAN+rVV10", "starting_structure": "a measured one from the Crystallography Open Database"}, "values": {"band_gap_eV": 1.45, "gap_type": "indirect, but nearly direct", "valence_top_at": "zone-boundary point k = (0.5, 0, 0)", "conduction_bottom_at": "zone-boundary point k = (0, 0.5, 0.5)", "least_direct_gap_eV": 1.46, "least_direct_gap_at": "zone-boundary point k = (0, 0.5, 0.5)"}, "ground_state": {"method": "r²SCAN+rVV10", "program": "our DFT code", "energy_above_hull_meV_per_atom": 0, "band_gap_eV": 0.97, "magnetic_order_without_4f_moments": "none"}, "run_times": {"this_property": ["Our DFT code, HSE06 single point with band energies (64 atoms, 3 k-points, bands at 7 k-points): 66 min on 32 vCPUs (Intel Xeon)."]}}